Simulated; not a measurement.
{"formula": "MoP", "space_group": "P-6m2", "property": "Raman spectrum", "method": {"name": "harmonic modes at Γ, from force constants by perturbation theory in r²SCAN", "program": "The DFT code, with our own scripts for the modes and their symmetries", "known_error": "In our tests on 8 metals, half of 23 measured Raman lines were met within 2.1%, but three were 13 to 15% off."}, "notes": ["The lines' areas aren't calculated.", "The k-points can move a metal's low modes far: in our tests a denser mesh raised one by half in one metal, and made a large imaginary one real in another."], "caution": "Some of these results are doubtful; see the notes after them.", "structure": {"cell": {"a": 3.235, "c": 3.182}, "sites": [["Mo", "1a", 0, 0, 0], ["P", "1d", "1/3", "2/3", 0.5]], "relaxed_in": "r²SCAN", "starting_structure": "a measured one from the Crystallography Open Database"}, "values": {"lines_allowed_by_symmetry": 1, "strongest_line_cm-1": 410, "strongest_line_percent_of_area": null, "strongest_line_efficiency_1e-9_per_cm_per_sr": null, "total_efficiency_1e-9_per_cm_per_sr": null, "lines": [{"frequency_cm-1": 410, "symmetry": "E′", "kinetic_energy_and_motion": "P 76%, Mo 24%"}], "optical_modes_by_where_symmetry_allows_them": {"infrared": "A2″", "Raman and infrared": "E′"}}, "ground_state": {"method": "r²SCAN", "program": "dft", "energy_above_hull_meV_per_atom": 0, "magnetic_order": "none"}, "notes_on_the_results": {"notes": ["In r²SCAN the crystal has no gap, so any laser would be in resonance.", "A separate calculation of its harmonic spectrum, by frozen waves, found no imaginary mode at its own wavevectors."]}, "run_times": {"this_property": ["r²SCAN DFPT Γ-point phonons with their ground state (2 atoms, 8,400 k-points): 29 s on 16 vCPUs (AMD EPYC)."]}}